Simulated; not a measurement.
{"property": "adsorption energy", "adsorbate": "phenol", "adsorbate_name": "phenol", "adsorbate_formula": "C6H6O", "surface": "bare CoSi₂(111), ending in a Si–Co–Si trilayer", "series": ["Adsorption of water and the alcohols, ROH, on bare CoSi₂(111), ending in a Si–Co–Si trilayer, changing the group R", "Adsorption of substituted benzenes on bare CoSi₂(111), ending in a Si–Co–Si trilayer, changing the substituent", "Adsorption of phenol on bare silicides and aluminides, changing the compound"], "definition": "The energy of the slab with one adsorbate, less those of the relaxed clean slab and the free adsorbate, so that a negative one means binding. It has no zero-point, thermal or spin–orbit term.", "method": "Plane-wave PAW DFT, with a dipole correction and Gaussian smearing of 0.2 eV, extrapolated to none. r²SCAN+rVV10 relaxed the slabs at a cutoff of 570 eV with a shifted 3×3 mesh. rev-vdW-DF2 and vdW-DF2 each relaxed the lowest structure and its references again, with no search of its own (so a looser form may be lower in it) and with the slab scaled to its own lattice, at 510 eV (570 for vdW-DF2). The free adsorbate is in a box, at Γ with 0.01 eV of smearing, relaxed from a conformer that the learned potential OrbMol chose. The DFT code's cutoffs are the middle of a smooth edge, and its single points have its search for lower electronic states. The slab's runs have no spin.", "slab": "The slab was cut from the bulk crystal, with 3 Si–Co–Si trilayers. The lowest is held at the bulk's places. Its cell has 54 Si and 27 Co, and one adsorbate on one side, which is 0.91 per nm².", "search": "The learned potential PET-MAD with D3 and another learned potential proposed poses from 240 starts and 64 further moves. DFT took a few steps in 10 trials, and went on to relax 4. The search was for the whole molecule, and didn't look for its reactions, whose products may lie much lower. Starts were put in contact, so a barrier may lie between the gas and a structure here.", "known_errors": "This sort of face wasn't checked against measurements. On others r²SCAN+rVV10 mostly bound small adsorbates too strongly, with mean errors of 23% for atoms, radicals and CO on bare metals, 31% for other molecules there and 41% on bare conducting compounds. Against the RPA on its own structures, on Cu, Ru, Mo and TiN, r²SCAN+rVV10 bound molecules more strongly by 0.42 eV on average (44%, in 38 cases), and atoms and radicals by 0.45 eV (12%, in 17). rev-vdW-DF2 did so by 21% and 13%. In 70 random cases, two searches that were at least as thorough as this one differed by over 0.05 eV in five (by up to 1.2 eV, or about 50%), and in a sixth only one of them found a minimum with the molecule whole. So a lower structure is missed in a few per cent or more. In 25 cases, 1.3 to 2 times the area moved the energy by 0.02 eV on average (1%), and 0.19 at most. On ten metallic faces two more held layers moved CO's and O's energies by 0.06 eV on average (2%), and by 0.13 at most.", "adsorption_energy_eV": {"r²SCAN+rVV10": -0.84, "rev-vdW-DF2": -0.59, "vdW-DF2": 0.6}, "agreement": "The functionals disagree on the sign, which is negative only in r²SCAN+rVV10 and rev-vdW-DF2. They span 1.44 eV, or 171% of r²SCAN+rVV10's value.", "in_r²SCAN+rVV10": {"geometry": {"about": "A bond here is a distance within 0.4 Å of the sum of two covalent radii, or 0.3 Å with H.", "binding": "2 of its C are each bonded to 1 Si of the surface; 2 of its C are each bonded to 1 Co of the surface.", "bonds_to_the_surface": {"adsorbate C (which had bonds to 2 C and 1 H) to surface Si": {"ang": [1.96, 1.97], "bond_index_ICOBI": [0.69, 0.69]}, "adsorbate C (which had bonds to 2 C and 1 H) to surface Co": {"ang": [2.17, 2.19], "bond_index_ICOBI": [0.28, 0.27]}}, "height_of_its_lowest_C_over_the_outermost_Si_ang": 1.74, "its_most_changed_bonds_free_and_adsorbed_ang": {"C–C": [[1.389, 1.493], [1.391, 1.487], [1.387, 1.471], [1.392, 1.47]]}, "largest_move_in_the_slab_but_for_H_ang": {"Co": 0.31}, "shortest_distance_to_its_periodic_images_ang": 5.75}, "parts_of_the_energy_eV": {"straining_the_slab": 0.48, "straining_the_adsorbate": 1.87, "between_its_periodic_images_without_the_slab": 0.0, "joining_the_two_in_those_shapes": -3.19}, "rVV10's_term_within_the_whole_eV": -0.59, "bader_charges_e": {"net_on_the_adsorbate's_atoms": -1.14, "at_its_closest_bonds_before_and_after": {"surface Si": [0.41, 0.98], "adsorbate C (which had bonds to 2 C and 1 H)": [-0.02, -0.55], "surface Co": [-1.02, -0.65]}}, "dipole_of_the_free_adsorbate_debye": 1.26, "work_function_clean_and_covered_eV": [5.33, 4.65], "d_band_centre_of_the_clean_site_from_the_fermi_level_eV": {"Co": -1.28}, "other_relaxed_structures": [{"binding": "No atom of it is within bonding distance of the surface, and it has no ordinary hydrogen bond.", "energy_from_the_same_zero_eV": -0.73}, {"binding": "Its O is bonded to 1 Si of the surface.", "closest_bonds": ["adsorbate O (which had bonds to 1 C and 1 H) to surface Si, 2.07 Å"], "energy_from_the_same_zero_eV": -0.67}], "structure": {"about": "In Å, from the slab's nearest atom, with z along the outward normal.", "cell_ang": [[11.259, 0.0, 0.0], [-5.629, 9.75, 0.0], [0.0, 0.0, 29.0]], "adsorbate": ["O 0.62 -2.32 2.73", "C 1.29 -1.22 2.31", "C 2.64 -1.23 2.30", "C 3.45 -0.07 1.91", "C 2.67 1.18 1.69", "C 1.27 1.18 1.68", "C 0.48 -0.06 1.90", "H -0.26 -2.33 2.34", "H 3.15 -2.14 2.61", "H 4.35 0.08 2.52", "H 3.20 2.11 1.85", "H 0.74 2.11 1.85", "H -0.40 0.08 2.53"], "nearest_atoms_of_the_slab": ["Si 0.00 0.00 0.00", "Si 3.94 0.01 0.01", "Co 1.97 1.25 -0.38", "Si 1.97 3.50 -0.08", "Si -1.77 -3.18 -0.08", "Co 0.09 -2.11 -0.85", "Si 1.97 -3.19 -0.19", "Si 3.83 2.23 -1.41", "Si 0.11 2.23 -1.42", "Si -1.80 3.32 -0.04", "Si 5.74 3.32 -0.04", "Co 3.85 -2.11 -0.87", "Co 0.08 4.42 -0.67", "Co 3.87 4.41 -0.67", "Si 1.97 -0.90 -1.31", "Co -1.78 1.16 -0.72", "Co 5.73 1.16 -0.72", "Si 5.72 -3.17 -0.09"]}}, "as_the_other_functionals_relaxed_it": {"rev-vdW-DF2": {"lattice_longer_by_percent": 0.8, "bond_from_its_C_to_Si_ang": 1.97}, "vdW-DF2": {"lattice_longer_by_percent": 3.1, "binding": "2 of its C are each bonded to 1 Si of the surface.", "bond_from_its_C_to_Si_ang": 2.13}}, "orbital_levels_from_the_vacuum_eV": {"about": "An empty level within 1.2 eV of the vacuum is left out.", "r²SCAN+rVV10": {"free_adsorbate": {"highest_filled": -5.7}}}, "runs_below": "They are those on the slab with its adsorbate, and any that ran out of memory. The references' had like inputs, and are left out with their warnings. The first steps were stopped after six on purpose, which the DFT code can call a failure.", "run_times": ["relaxations with a learned potential, and not DFT (94 atoms): 47 s on one shared H100.", "search for poses with the learned potential PET-MAD-S 1.6.0 and D3 (94 atoms): 1,752 s on 16 vCPUs (AMD EPYC).", "r²SCAN+rVV10 first steps from several poses in the DFT code, 3 runs (94 atoms): 1,271 to 2,416 s each on 8 vCPUs (AMD EPYC, Intel Xeon).", "r²SCAN+rVV10 relaxation, 4 runs (94 atoms): 326 to 5,933 s each on 8 vCPUs (AMD EPYC, Intel Xeon).", "r²SCAN+rVV10 single point, 4 runs (94 atoms): 341 to 780 s each on 8 vCPUs (AMD EPYC, Intel Xeon).", "rev-vdW-DF2 relaxation (94 atoms): 634 s on 8 vCPUs (Intel Xeon).", "rev-vdW-DF2 single point (94 atoms): 175 s on 8 vCPUs (Intel Xeon).", "vdW-DF2 relaxation (94 atoms): 680 s on 8 vCPUs (AMD EPYC).", "vdW-DF2 single point (94 atoms): 97 s on 8 vCPUs (AMD EPYC)."]}